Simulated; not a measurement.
{"formula": "Fr2TlEuF6", "space_group": "Fm-3m", "property": "orbital make-up of the electronic states", "method": {"name": "r²SCAN, with Löwdin's projections of the states", "program": "our DFT code", "known_error": "In our tests on 61 crystals, our DFT code and VASP agreed within 0.05 eV on a centre and 1 point on a share nine times in ten, but another choice of orbitals often changes a share by 10 to 60% of itself, and typically moves a centre by 0.1 eV, or by 0.3 for an early metal's d and 0.7 for a metal's p."}, "notes": ["Our DFT code projects the states on free atoms' orbitals, made orthogonal by Löwdin's method, and our own script averages over energy, so counts and shares are approximate.", "A shell's centre is the mean energy of the middle 80% of its filled states, over all its element's atoms, and its marks are the means around their 10% and 90% points. Its count includes its share of the bonds, so a formally empty shell has one too.", "What a shell has below the lowest energy that is counted, as in the 2s bands of N, O and F, is left out, so its count can be short.", "Energies are from the valence-band top, and states are counted down to −12 eV, or −17 for Tl 6s. A shell may have gaps between its marks, so its centre is a mean and needn't be a level. Weight in a distant band can pull a mark far out, and the centre too.", "The shares of the highest filled and the lowest empty state are means over any states that are degenerate with them. Those within 0.3 eV can differ, since a flatter band nearby can outweigh that state.", "The rest of the states lies in shells that aren't named, such as most elements' outer s, or in no orbital, as between the atoms. Most metals' empty p shells aren't projected on, so their neighbours' counts and shares take in part of that weight.", "The d shell of Eu is wide enough to take in part of the neighbours' states, so its weight in the filled states can be too high.", "These states are calculated without spin–orbit coupling, which would split Eu 4f and Tl 6p.", "The remaining notes are on the crystal's structure and ground state.", "Nearly all the compounds of Fr from which the hull is built are copies of like elements' compounds, so a missing competing phase is likelier than usual.", "r²SCAN puts Eu's filled 4f levels too high, which narrows the gap of a compound of divalent Eu or closes it, and its volume can be 5% too small. It also binds trivalent Eu too weakly, by about 0.6 eV for each Eu atom beyond its usual error, in our test against measurement.", "Beside the open 4f shell of trivalent Ce, Eu or Yb, the gap in r²SCAN usually opens at the 4f levels, and was 4 to 8 times too narrow in our tests on five oxides.", "r²SCAN can choose the wrong magnetic order, or give one to a crystal that really has none."], "caution": "The crystal's structure or ground state is in some doubt; see the notes after the results.", "values": {"filled_shells": {"Tl 6s": {"electrons_per_atom": 1.8, "centre_eV": -2.42, "lower_mark_eV": -5.0, "upper_mark_eV": -0.4}, "Tl 6p": {"electrons_per_atom": 0.5, "centre_eV": -4.03, "lower_mark_eV": -6.2, "upper_mark_eV": -2.9}, "Eu 5d": {"electrons_per_atom": 1.1, "centre_eV": -3.75, "lower_mark_eV": -5.9, "upper_mark_eV": -2.7}, "Eu 4f": {"electrons_per_atom": 6.2, "centre_eV": -0.89, "lower_mark_eV": -2.2, "upper_mark_eV": -0.3}, "F 2p": {"electrons_per_atom": 5.6, "centre_eV": -3.08, "lower_mark_eV": -4.0, "upper_mark_eV": -2.5}}, "shares_within_0.3_eV_of_the_valence_band_top_percent": {"Eu 4f": 60, "F 2p": 22, "Tl 6s": 14, "Eu 5d": 1, "the rest": 2}, "shares_within_0.3_eV_of_the_conduction_band_bottom_percent": {"Eu 4f": 88, "F 2p": 9, "Tl 6s": 1, "the rest": 1}, "shares_of_the_highest_filled_state_percent": {"Eu 4f": 37, "F 2p": 34, "Tl 6s": 26, "the rest": 3}, "shares_of_the_lowest_empty_state_percent": {"Eu 4f": 92, "F 2p": 6, "Tl 6p": 1, "the rest": 1}}, "structure": {"cell": {"a": 9.778}, "sites": [["Fr", "8c", 0.25, 0.25, 0.25], ["Tl", "4a", 0, 0, 0], ["Eu", "4b", 0.5, 0.5, 0.5], ["F", "24e", 0.2725, 0, 0]], "relaxed_in": "r²SCAN", "starting_structure": "a guess, made by putting other elements into another crystal's structure, with its cell estimated from like compounds, by learned potentials and a fit to DFT's volumes"}, "ground_state": {"method": "r²SCAN", "program": "our DFT code", "energy_above_hull_meV_per_atom": 0, "magnetic_order": "antiferromagnetic", "kind_of_order_is_decided_in_this_method": false}, "notes_on_the_results": {"notes": ["The remaining notes are on the crystal's structure and ground state.", "Its Eu has a moment of about 6 μB, which marks it as trivalent, or nearly so. The real trivalent ion has no moment in its ground state, since its orbital moment, which is left out here, cancels its spin. r²SCAN also puts its one empty majority-spin 4f level at or just above the Fermi level, which closes any real gap or makes it far too narrow.", "The magnetic order is undecided, since the lowest states are too close to rank with confidence.", "A distortion to a lower symmetry shifts atoms by up to 0.06 Å, which is averaged out in the structure that is given."]}, "run_times": {"this_property": ["Our DFT code, r²SCAN single point with density of states (20 atoms, 75 k-points, 384-point k-mesh for the density of states, spin-polarised): 3.9 min on 16 vCPUs (Intel Xeon)."]}}